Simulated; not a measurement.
{"property": "binding energies and charge levels of a defect pair", "host": "4H-SiC", "formula": "SiC", "space_group": "P6_3mc", "defect": "Al on a site of Si next to Be on a site of Si", "symbol": "Al_Si–Be_Si", "method": "The defects' values and the gaps are calculated by DFT, and not measured. The main ones are the hybrid HSE06's, with r²SCAN's beside them where those were obtained. The program is the DFT code, a plane-wave PAW code, at 420 eV, with one mean-value k-point in each supercell. In every functional the cell is held at r²SCAN's lattice, and the host's sites and the distances between them are r²SCAN's. At each charge r²SCAN relaxed many starts in the small cell (sites, bonds made or broken, spins and random moves), and the best of those in the main cell. HSE06 then relaxed the best few at the charges that might be stable, with further starts where a carrier might settle on one atom. In the main cell the lowest states' energies add r²SCAN's change from that k-point to a 2×2×2 mesh. Charged cells have Kumagai and Oba's correction (Phys. Rev. B 89, 195205), by our own code, with the static permittivity. Band edges are the perfect crystal's in the same functional, a hybrid's from a coarse mesh plus r²SCAN's change to a fine one, and they aren't shifted to the measured gap. As a check of the size, r²SCAN's lowest structures were relaxed again in the large cell. There is no spin–orbit coupling, dispersion term or vibrational energy. Each run's spin is collinear and fixed. Open shells with no net spin were tried only on dangling bonds in a covalent crystal, or where some moments had turned over by themselves. Holes on separate anions were mostly tried only with parallel spins, so their net spin is undecided.", "known_error": "Against 60 measured levels of pairs, most of them in Si and none a deep one in an oxide, this method's HSE06 missed by 0.09 eV on average and by at most 0.42, so close levels or spins may be in the wrong order, and 14 of the 60 came out metastable or at or beyond a band's edge. Against 18 measured binding energies HSE06 missed by 0.21 eV on average and by at most 0.74, nearly always binding too strongly. Other functionals' values weren't checked against measurements. Levels in wide-gap oxides and nitrides are probably less sure, since they move with the share of exact exchange. The large cell moved about 95% of r²SCAN's levels and bindings by 0.09 eV or less, though it tends to move a layered host's further. Searching 61 defects again, with three times the random moves, found a lower state in HSE06 for 5 of them, by 0.2 to 0.5 eV, and at 7 of 183 stable charges.", "definitions": "The two parts are nearest neighbours of their kinds of site, and an interstitial lies beside its partner or on an atom beside it. A binding energy is the separate parts' energy less the pair's, so it's positive where they attract. At a fixed charge the parts share it in the cheapest way that their counted states allow, which may leave a hole (h⁺) or an electron (e⁻) to the crystal. At a given Fermi level each has its own stable charge, and electrons come and go at that level. A neutral defect is the lowest of its neutral state and its charged ones with their carriers given to the crystal, at the band's edge or self-trapped. Each charge has the lowest sites, shape and spin that were found for it, so a level may join states on unlike sites. Levels are thermodynamic. Stable charges, structures and unlabelled values are HSE06's. A level at or just beyond an edge is of a localised state, and may lie inside the real gap, above all where HSE06's is too narrow. Another functional's values are for the same charges, from its own valence band, and may lie outside its own gap. They're left out where no such state was obtained in it, or its lowest isn't counted. A state isn't counted if a carrier has over 30% of its weight spread on the far half of the atoms, so shallow, hydrogen-like levels are missing, and such a donor or acceptor shows as charged across the gap. Nor is one in which the host breaks down at an extreme charge, by joining its anions with more holes than the parts bring or by further atoms leaving their sites, though most that have a milder charge's shape do count, as do most pairs with v_O at +2. Such states weren't searched in full. A state's energy is its cell's less the perfect cell's, with its electrons exchanged at the valence band's top and no reservoir for its atoms. Its nearest atoms are in Å from its middle. An atom's moment is the spin in its share of the cell, which can be a neighbour's dangling bond's. A small v is a vacancy.", "notes_with_values_in_HSE06_unless_they_name_another_method": ["Some of these results are doubtful; see the notes after them."], "band_gap_eV": {"HSE06": 3.14, "r2SCAN": 2.6}, "binding_energies": {"at_fixed_charge": [{"reaction": "Al_Si(0) + Be_Si(0) → Al_Si–Be_Si(0)", "binding_eV": {"HSE06": 0.21}}, {"reaction": "Al_Si(-1) + Be_Si(0) → Al_Si–Be_Si(-1)", "binding_eV": {"HSE06": 0.12, "r2SCAN": 0.11, "r2SCAN_in_the_large_cell": 0.05}}, {"reaction": "Al_Si(-1) + Be_Si(-1) → Al_Si–Be_Si(-2)", "binding_eV": {"HSE06": -0.39, "r2SCAN": -0.39, "r2SCAN_in_the_large_cell": -0.39}}, {"reaction": "Al_Si(-1) + Be_Si(-2) → Al_Si–Be_Si(-3)", "binding_eV": {"HSE06": -0.95, "r2SCAN": -0.94, "r2SCAN_in_the_large_cell": -0.92}}], "by_fermi_level_in_HSE06": [{"fermi_level": "the valence band's top", "reaction": "Al_Si(0) + Be_Si(0) → Al_Si–Be_Si(0)", "binding_eV": {"HSE06": 0.21}}, {"fermi_level": "mid-gap", "reaction": "Al_Si(-1) + Be_Si(-2) → Al_Si–Be_Si(-2) + e⁻", "binding_eV": {"HSE06": -0.83}}, {"fermi_level": "the conduction band's bottom", "reaction": "Al_Si(-1) + Be_Si(-2) → Al_Si–Be_Si(-3)", "binding_eV": {"HSE06": -0.95}}], "between_neutral_defects_in_HSE06": {"binding_eV": {"HSE06": 0.21}, "with_their_carriers_in_the_crystal": []}, "further_apart_in_r2SCAN": {"charge": -3, "about": "Some pairings beyond nearest neighbours, on the nearest pair's kinds of site, each relaxed once at its spin, with no search. A negative energy means that it's bound more strongly.", "pairings": [{"sites_apart_Å": 4.36, "energy_above_the_nearest_pair_eV": {"r2SCAN": -0.35}}, {"sites_apart_Å": 4.36, "energy_above_the_nearest_pair_eV": {"r2SCAN": -0.3}}]}}, "stable_charges_in_HSE06": [0, -1, -2, -3], "charge_transition_levels": [{"transition": "(0/-1)", "above_valence_band_eV": {"HSE06": 0.25, "r2SCAN": 0.12, "r2SCAN_in_the_large_cell": 0.21}, "below_conduction_band_in_HSE06_eV": 2.89}, {"transition": "(-1/-2)", "above_valence_band_eV": {"HSE06": 0.86, "r2SCAN": 0.65, "r2SCAN_in_the_large_cell": 0.61}, "below_conduction_band_in_HSE06_eV": 2.28}, {"transition": "(-2/-3)", "above_valence_band_eV": {"HSE06": 1.69, "r2SCAN": 1.37, "r2SCAN_in_the_large_cell": 1.34}, "below_conduction_band_in_HSE06_eV": 1.45}], "levels_at_or_just_beyond_an_edge_in_HSE06": [{"transition": "(+1/0)", "above_valence_band_eV": {"HSE06": -0.07, "r2SCAN": -0.03}, "below_conduction_band_in_HSE06_eV": 3.21}], "parts_alone": {"Al_Si": {"stable_charges_in_HSE06": [0, -1], "charge_transition_levels": [{"transition": "(0/-1)", "above_valence_band_eV": {"HSE06": 0.16}, "below_conduction_band_in_HSE06_eV": 2.98}]}, "Be_Si": {"stable_charges_in_HSE06": [0, -1, -2], "charge_transition_levels": [{"transition": "(0/-1)", "above_valence_band_eV": {"HSE06": 0.35, "r2SCAN": 0.15, "r2SCAN_in_the_large_cell": 0.17}, "below_conduction_band_in_HSE06_eV": 2.79}, {"transition": "(-1/-2)", "above_valence_band_eV": {"HSE06": 1.13, "r2SCAN": 0.82, "r2SCAN_in_the_large_cell": 0.81}, "below_conduction_band_in_HSE06_eV": 2.01}]}}, "states": [{"method": "HSE06", "charge": 1, "stable_for_fermi_levels_eV": null, "net_spin_μB": 0, "structure": "One Be lies on a 4-fold site of Si, with 4 C at 1.75 to 2.24 Å. One Al lies on a 4-fold site of Si, with 4 C at 1.96 to 2.05 Å. Those two atoms are 2.85 Å apart.", "energy_eV": {"HSE06": 648.355}, "of_which_Kumagai_Oba_correction_eV": 0.021}, {"method": "HSE06, with r²SCAN's change to the finer mesh in its energy", "charge": 0, "stable_for_fermi_levels_eV": [0.0, 0.25], "net_spin_μB": 1, "structure": "One Al lies on a 4-fold site of Si, with 4 C at 1.95 to 2.10 Å. One Be lies on a 4-fold site of Si, with 4 C at 1.74 to 2.11 Å. Those two atoms are 2.90 Å apart. Its largest moments, in μB, are 0.44 on C, 0.40 on C, -0.24 on C and 0.12 on Be.", "energy_eV": {"HSE06": 648.287}, "of_which_Kumagai_Oba_correction_eV": 0, "nearest_atoms": ["Al 0.00 0.83 1.19", "Be 0.00 -0.83 -1.19", "C 0.00 -1.17 0.51", "C 0.00 0.80 -1.94", "C 1.62 1.71 0.56", "C -1.63 1.71 0.56", "C 0.00 0.77 3.17", "C 1.62 -1.92 -1.95", "C -1.63 -1.92 -1.96"], "next_state_found": {"method": "HSE06, with r²SCAN's change to the finer mesh in its energy", "higher_by_eV": {"HSE06": 0.1}, "net_spin_μB": 3, "structure": "One Al lies on a 4-fold site of Si, with 4 C at 1.96 to 2.01 Å. One Be lies on a 4-fold site of Si, with 4 C at 1.88 to 1.96 Å. Those two atoms are 3.01 Å apart. Its largest moments, in μB, are 0.54 on C, 0.38 on C, 0.35 on C, 0.31 on C, 0.21 on Be and 0.10 on C."}}, {"method": "HSE06, with r²SCAN's change to the finer mesh in its energy", "charge": -1, "stable_for_fermi_levels_eV": [0.25, 0.86], "net_spin_μB": 2, "structure": "One Al lies on a 4-fold site of Si, with 4 C at 1.96 to 2.01 Å. One Be lies on a 4-fold site of Si, with 4 C at 1.77 to 2.20 Å. Those two atoms are 3.02 Å apart. Its largest moments, in μB, are 0.54 on C, 0.42 on C, 0.24 on C and 0.12 on Be.", "energy_eV": {"HSE06": 648.541}, "of_which_Kumagai_Oba_correction_eV": 0.253, "nearest_atoms": ["Al -0.82 1.27 -0.06", "Be 0.82 -1.27 0.06", "C 0.71 -1.35 1.83", "C 0.83 0.38 -0.78", "C 2.26 -2.22 -0.73", "C -2.44 0.39 -0.75", "C -0.82 1.31 1.91", "C -0.81 3.16 -0.75", "C -0.94 -2.30 -0.76"], "next_state_found": {"method": "HSE06, with r²SCAN's change to the finer mesh in its energy", "higher_by_eV": {"HSE06": 0.0}, "net_spin_μB": 0, "structure": "One Al lies on a 4-fold site of Si, with 4 C at 1.96 to 2.07 Å. One Be lies on a 4-fold site of Si, with 4 C at 1.80 to 2.28 Å. Those two atoms are 2.84 Å apart."}}, {"method": "HSE06, with r²SCAN's change to the finer mesh in its energy", "charge": -2, "stable_for_fermi_levels_eV": [0.86, 1.69], "net_spin_μB": 1, "structure": "One Al lies on a 4-fold site of Si, with 4 C at 1.96 to 2.00 Å. One Be lies on a 4-fold site of Si, with 4 C at 1.83 to 2.19 Å. Those two atoms are 3.21 Å apart. Its largest moments, in μB, are 0.56 on C.", "energy_eV": {"HSE06": 649.399}, "of_which_Kumagai_Oba_correction_eV": 0.821, "nearest_atoms": ["Al -0.83 0.48 -1.29", "Be 0.83 -0.48 1.29", "C 2.21 0.51 0.60", "C 0.66 -2.17 0.60", "C 0.66 -0.38 3.13", "C -0.99 0.57 0.67", "C -0.87 -1.38 -1.94", "C 0.76 1.43 -1.94", "C -2.48 1.43 -1.93"], "next_state_found": {"method": "HSE06, with r²SCAN's change to the finer mesh in its energy", "higher_by_eV": {"HSE06": 0.03}, "net_spin_μB": 1, "structure": "One Al lies on a 4-fold site of Si, with 4 C at 1.97 to 2.02 Å. One Be lies on a 4-fold site of Si, with 4 C at 1.84 to 2.06 Å. Those two atoms are 2.94 Å apart. Its largest moments, in μB, are 0.32 on C and 0.32 on C."}}, {"method": "HSE06, with r²SCAN's change to the finer mesh in its energy", "charge": -3, "stable_for_fermi_levels_eV": [1.69, 3.14], "net_spin_μB": 0, "structure": "One Al lies on a 4-fold site of Si, with 4 C at 1.94 to 2.01 Å. One Be lies on a 4-fold site of Si, with 4 C at 1.85 to 1.92 Å. Those two atoms are 3.03 Å apart.", "energy_eV": {"HSE06": 651.091}, "of_which_Kumagai_Oba_correction_eV": 1.739, "nearest_atoms": ["Al -0.75 0.44 -1.24", "Be 0.75 -0.44 1.24", "C -0.78 0.45 0.70", "C 0.77 -2.23 0.59", "C 0.77 -0.45 3.16", "C 2.32 0.46 0.59", "C -0.77 -1.42 -1.95", "C 0.85 1.38 -1.95", "C -2.38 1.37 -1.95"], "next_state_found": {"method": "HSE06, with r²SCAN's change to the finer mesh in its energy", "higher_by_eV": {"HSE06": 0.02}, "net_spin_μB": 0, "structure": "One Al lies on a 4-fold site of Si, with 4 C at 1.93 to 2.00 Å. One Be lies on a 4-fold site of Si, with 4 C at 1.85 to 1.93 Å. Those two atoms are 3.03 Å apart."}}], "search": {"charges_tried": [-5, -4, -3, -2, -1, 0, 1, 2, 3], "r2SCAN_relaxations_in_the_small_cell": 435, "r2SCAN_relaxations_in_the_main_cell": 52, "HSE06_relaxations": 29}, "host_crystal": {"lattice": "relaxed in r²SCAN", "primitive_cell_Å": ["3.0775 0.0000 0.0000", "-1.5388 2.6652 0.0000", "0.0000 0.0000 10.0765"], "atoms_Å": ["Si 0.0000 0.0000 10.0762", "Si 0.0000 0.0000 5.0380", "Si 0.0000 1.7768 2.5194", "Si 1.5388 0.8884 7.5577", "C 0.0000 0.0000 1.8885", "C 0.0000 0.0000 6.9268", "C 0.0000 1.7768 4.4143", "C 1.5388 0.8884 9.4526"], "static_permittivity_in_r2SCAN_xx_yy_zz": [9.7, 9.7, 10.4], "supercells": {"small": {"atoms": 96, "nearest_image_Å": 10.7}, "main": {"atoms": 160, "nearest_image_Å": 12.3, "matrix": [[0, 4, 0], [2, -1, -1], [-5, -2, 0]], "k_point": [0.188, 0.145, 0.25]}, "large": {"atoms": 320, "nearest_image_Å": 15.9}}}, "notes_on_the_results": {"notes_with_values_in_HSE06_unless_they_name_another_method": ["Al_Si–Be_Si(+1) is at one k-point alone, with no change to the finer mesh.", "Al_Si–Be_Si(0) has another spin within 0.1 eV, so its spin is undecided.", "Al_Si–Be_Si(-1) has another spin within 0.1 eV, so its spin is undecided.", "Be_Si(0) has another spin within 0.1 eV, so its spin is undecided."]}, "run_times": ["search of many r²SCAN relaxations, four at a time, in the small cell, 13 runs (96 atoms): 333 to 1,383 s each on 16 vCPUs (AMD EPYC).", "r²SCAN relaxation, in the main cell, 57 runs: 28 to 130 s each on 8 vCPUs (AMD EPYC, Intel Xeon).", "HSE06 band edges, in the primitive cell (8 atoms): 8 s on 32 vCPUs (AMD EPYC).", "r²SCAN band edges, in the primitive cell, 2 runs (8 atoms): 6 to 10 s each on 32 vCPUs (AMD EPYC).", "HSE06 relaxation, in the main cell, 30 runs: 5 to 17 s each on one H100.", "r²SCAN single point, in the main cell on 2×2×2 k-points, 40 runs: 27 to 128 s each on 16 vCPUs (AMD EPYC).", "r²SCAN single point, in the main cell, 15 runs: 16 to 58 s each on 8 vCPUs (AMD EPYC, Intel Xeon).", "r²SCAN relaxation, in the large cell: 31 s on 32 vCPUs (AMD EPYC).", "r²SCAN relaxation, in the large cell, 5 runs: 5 to 11 s each on one H100."]}